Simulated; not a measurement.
{"subject": "2H-MoS₂ with Re on 4.17% of the Mo sites (7.7×10²⁰ cm⁻³)", "series": ["Dopants on 4.17% of the Mo sites of 2H-MoS₂ (7.7×10²⁰ cm⁻³)", "Re on Mo in 2H-MoS₂"], "host": {"name": "2H-MoS₂", "space_group": "P6_3/mmc", "conventional_vectors_ang": {"a": [3.173, 0.0, 0.0], "b": [-1.587, 2.748, 0.0], "c": [0.0, 0.0, 12.436]}, "about": "Its lattice was relaxed beforehand in our DFT code, with r²SCAN+rVV10. It's the bulk layered crystal, and not a monolayer. Where the cell has several layers, only one holds a dopant.", "conduction_edge_at": "0.53 of the way from Γ to K", "valence_edge_at": "Γ"}, "cell": {"about": "One neutral dopant in a periodic cell with the undoped lattice, so the dopants form an ordered array, all of them substitutional, with no pairs, clusters or compensating defects. It doesn't show whether so much can be dissolved, or how much of it would be active in a real sample. In particular, one neutral dopant can't form a negative DX centre by taking another's electron.", "formula": "Mo23S48Re", "nearest_dopants_apart_ang": 11.0, "vectors_ang": [[0.0, 10.992, 0.0], [-9.52, 5.496, 0.0], [0.0, 0.0, 12.436]]}, "structure": {"method": "r²SCAN+rVV10 in VASP 6.6.1 (our patched build), on a k-mesh of 3×3×3, through Γ, with our own optimiser. PBEsol first relaxed 6 starts with no symmetry in a cell of 72 atoms: the dopant on its site, with its neighbours moved out or in, with a bond broken in either of two ways, and shaken. r²SCAN+rVV10 then relaxed the lowest few there, each with the symmetry that it nearly had, and the best once more with no symmetry and a bond stretched. A form with less symmetry is taken only if it's lower by about 0.03 eV. In r²SCAN+rVV10, a dopant whose valence differs from the replaced atom's began with a moment, and unless one is given lost it, or was lower without it. A hybrid's own relaxation, which wasn't run, might trap a carrier that this leaves free.", "site": "Mo site, beside 6 S", "point_group": "-6m2", "keeps_the_site's_symmetry": true, "dopant's_move_ang": 0.0, "bonds_ang": ["S 2.386", "S 2.386", "S 2.386", "S 2.386", "S 2.386", "S 2.386"], "the_replaced_atom's_bonds_ang": ["S 2.405", "S 2.405", "S 2.405", "S 2.405", "S 2.405", "S 2.405"], "atoms_near_the_dopant_ang": ["Re 0.000 0.000 0.000", "S 0.000 1.815 1.548", "S 0.000 1.815 -1.548", "S -1.572 -0.908 1.548", "S -1.572 -0.908 -1.548", "S 1.572 -0.908 1.548", "S 1.572 -0.908 -1.548", "Mo -1.593 2.745 0.000", "Mo 3.173 0.007 0.000", "Mo 1.593 2.745 0.000", "Mo -1.581 -2.752 0.000", "Mo -3.173 0.007 0.000", "Mo 1.581 -2.752 0.000", "S 3.179 1.835 1.560", "S 3.179 1.835 -1.560", "S 0.000 -3.671 1.560", "S 0.000 -3.671 -1.560", "S -3.179 1.835 1.560", "S -3.179 1.835 -1.560"]}, "lattice_strain": {"method": "r²SCAN+rVV10 in VASP 6.6.1 (our patched build): the doped cell's stress, less the undoped cell's and corrected for the plane waves' cutoff and the forces left on its atoms, over the host's stiffness. This is the strain that would free the cell, to first order, averaged over the dopant's orientations. It includes the free carriers' own effect. The bands below are at the undoped lattice, and the gap's further change is the undoped host's under this strain, in r²SCAN+rVV10.", "known_error": "Against measured lattices, for 17 dopants in Si, Ge, diamond, GaAs, GaSb and two oxides, the median error in the strain over the dopants' density was 0.25 Å³, or 9%, with every sign right, which passed our check. In those oxides, Nb's in SrTiO₃ was 1% too large, and Sn's in In₂O₃ 37% too small. It has no layered host. ", "mean_linear_strain_percent": -0.063, "by_axis_percent": {"across c": 0.01, "along c": -0.208}, "linear_strain_over_the_dopants'_density_ang3": -0.82, "gap's_further_change_eV": -0.011}, "bands": {"method": "Each method is a self-consistent run in VASP 6.6.1 (our patched build) on the structure above, with a Gaussian smearing of 0.08 eV and no spin–orbit coupling. Our own script unfolds its orbitals by projecting them on the host's Bloch states. A doped cell's band edge is where most of the weight of the host's edge state has gone, so the dopant's own states may lie in the gap beyond it. Where the dopant splits degenerate states, an edge or valley is the mean of those that fold onto one k-point of the cell. Changes are from the same cell with no dopant, and an edge's own shift is against the mean potential at the cores of the host's atoms beyond the dopant's neighbours. A share on an atom is that of the weight within all the atoms' spheres. Carriers count as free where over half of their orbital (or 35%, if that gives a whole number of them) lies on the host's few states nearest the edge, or nearly all on its nearest dozen, and the edge itself holds some. Two filled orbitals that share one such state evenly count as one. The plane waves reach 330 eV, with the PAW files Mo_sv, Re_pv and S_GW. The undoped host's Fermi surface for that many carriers comes from fine k-meshes of its primitive cell, in the same method, at 0 K, and gives the rigid bands' values. The unfolded band's shift and slope at 2 pairs of k-points then give the values with the dopant, and those with the same carriers in a uniform background in its place. Those points lie away from the array's Bragg planes, on HSE06's surface for the nearest of 0.5, 1, 2 or 3 carriers in the cell. An ordered array also slows an orbital just by mixing in the host's states that it folds nearby, as a random alloy wouldn't. So the slope is divided by that which the same mixture of up to 14 of the nearest would have in the rigid bands. The Fermi level and the edges keep the array's repulsion between those states, except among nearly level ones, whose mean is taken. The optical mass is ne²/ε₀ωp², with ωp unscreened, so a measured plasma edge lies lower by about √ε∞. It has no enhancement by phonons. None of these functionals has the carriers' dynamical screening, which narrows a real doped crystal's gap, and only the hybrid has part of their exchange. Levels are from the doped cell's valence edge, and their ranges are over the k-points that were run. The dopant's own are the states with over a quarter of their weight on it, within the energies that were looked at.", "known_error": "The masses missed our check against measured plasma energies: for 10 pairs of host and dopant, HSE06's median error was 32%, and the meta-GGAs' 19 to 34%. In HSE06, Mo in In₂O₃ got no mass, and counts as a miss. P in Ge was within 1%, Sn in In₂O₃ about 10% too light, C in GaAs 45% too heavy, and Nb in SrTiO₃ 65% too light. Two labs' masses for Al in ZnO themselves differ by a factor of 1.8. The rise of the absorption edge, or of the Fermi level over the valence edge, missed our check: for 10 donors in oxides and GaN, HSE06's was always above the measured one, by a median of 0.24 eV, or 82%, and the meta-GGAs' by 0.23 to 0.29 eV. It had the right order in 39 of the 41 pairs of one lab's samples that differ by over 0.05 eV. The gap's narrowing by carriers missed our check: for Si in β-Ga₂O₃ and Zn in GaAs, HSE06 gave only about 12% of that inferred from measurements, and the meta-GGAs about 5%. In our tests on F in ZnO and Al in Si, a cutoff of 620 eV with finer grids moved the meta-GGAs' change of gap, Fermi level and mass by at most 1%. For Al in 54 atoms of Si, a finer k-mesh moved HSE06's by 3%, 1% and under 1%. The array's shape matters. For 147 dopants in two shapes of cell, scaled to one concentration, r²SCAN's change of gap differed by a median of 0.012 eV (28% of it), and for one in ten by over 0.04 eV, or more than its own size. Between two shapes of cell, for 120 donors and acceptors in r²SCAN, the dopant's effect on the Fermi level differed by a median of 0.006 eV (2% of its depth), and for one in ten by over 0.04 eV (9%). Its effect on the mass differed by under 4% of the mass for nine in ten. ", "HSE06, a screened hybrid": {"k_mesh": "2×2×2, shifted off Γ", "spin": "It was run without spin.", "outcome": "Each dopant gives 1 free electron to the host's conduction band, or 7.7×10²⁰ cm⁻³.", "undoped_gap_eV": 1.489, "gap_change_eV": 0.002, "conduction_edge": {"shift_eV": -0.043, "weight_kept_percent": 97, "on_the_dopant_percent": 6.7, "split_between": [{"shift_eV": -0.065, "weight_percent": 63}, {"shift_eV": -0.002, "weight_percent": 35}]}, "valence_edge": {"shift_eV": -0.045, "weight_kept_percent": 99, "on_the_dopant_percent": 2.5}, "next_valleys": [{"band": "conduction", "at": "K", "from_the_edge_when_undoped_eV": 0.001, "change_eV": -0.064}], "free_electrons": {"with_the_dopant": {"optical_mass_in_electron_masses": 0.665, "unscreened_plasma_energy_eV": 1.26}, "undoped_in_a_uniform_background": {"gap_change_eV": -0.004, "fermi_level_above_the_conduction_edge_eV": 0.083, "optical_mass_in_electron_masses": 0.653, "unscreened_plasma_energy_eV": 1.27}, "undoped_with_rigid_bands": {"fermi_level_above_the_conduction_edge_eV": 0.083, "optical_mass_in_electron_masses": 0.656, "optical_mass_by_axis": {"across c": 0.521, "along c": 1.37}, "unscreened_plasma_energy_eV": 1.27, "states_at_the_fermi_level_per_eV_cm3": 1.2e+22}}, "band_at_the_fermi_surface": {"slope_over_the_undoped_band's": 0.99, "at_each_pair_of_k_points": [1.0, 0.97], "with_only_the_seven_nearest_put_down_to_the_array": 1.0, "with_the_array's_own_slowing": 0.99, "weight_kept_percent": 92, "on_the_dopant_percent": 2.2, "mostly_in_its_shell": "d", "on_the_replaced_atom_when_undoped_percent": 2.9}, "dopant's_own_levels": [{"shell": "d", "lies": "in the conduction band", "mean_eV": 1.77, "filled_percent": 0, "on_the_dopant_percent": 27}], "energies_looked_at_eV": [-1.1, 2.7], "notes": ["It's given no Fermi level with the dopant, since in such layered cells the sampled k-points often disagree with the cell's own k-mesh. Its mass rests on the same points, and so is uncertain."]}, "r²SCAN, a meta-GGA": {"k_mesh": "5×5×5, through Γ", "spin": "It was started with a moment, and lost it.", "outcome": "Each dopant gives 1 free electron to the host's conduction band, or 7.7×10²⁰ cm⁻³.", "undoped_gap_eV": 1.03, "gap_change_eV": -0.012, "conduction_edge": {"shift_eV": -0.048, "weight_kept_percent": 86, "on_the_dopant_percent": 8.1, "split_between": [{"shift_eV": -0.067, "weight_percent": 57}, {"shift_eV": -0.009, "weight_percent": 38}]}, "valence_edge": {"shift_eV": -0.036, "weight_kept_percent": 99, "on_the_dopant_percent": 2.4}, "next_valleys": [{"band": "conduction", "at": "K", "from_the_edge_when_undoped_eV": 0.064, "change_eV": -0.006}], "free_electrons": {"with_the_dopant": {"optical_mass_in_electron_masses": 0.699, "unscreened_plasma_energy_eV": 1.23}, "undoped_in_a_uniform_background": {"gap_change_eV": -0.004, "fermi_level_above_the_conduction_edge_eV": 0.106, "optical_mass_in_electron_masses": 0.706, "unscreened_plasma_energy_eV": 1.22}, "undoped_with_rigid_bands": {"fermi_level_above_the_conduction_edge_eV": 0.105, "optical_mass_in_electron_masses": 0.708, "optical_mass_by_axis": {"across c": 0.631, "along c": 0.94}, "unscreened_plasma_energy_eV": 1.22, "states_at_the_fermi_level_per_eV_cm3": 1.4e+22}, "rigid_bands'_change_with_spin_orbit_coupling": {"fermi_level's_depth_eV": 0.0, "optical_mass_percent": 0}}, "band_at_the_fermi_surface": {"slope_over_the_undoped_band's": 1.01, "at_each_pair_of_k_points": [1.01, 1.01], "with_only_the_seven_nearest_put_down_to_the_array": 1.02, "with_the_array's_own_slowing": 0.99, "weight_kept_percent": 89, "on_the_dopant_percent": 3.1, "mostly_in_its_shell": "d", "on_the_replaced_atom_when_undoped_percent": 2.9}, "dopant's_own_levels": [{"shell": "d", "lies": "in the conduction band", "mean_eV": 1.31, "range_eV": [1.17, 1.44], "filled_percent": 0, "on_the_dopant_percent": 28}], "energies_looked_at_eV": [-1.2, 2.1], "notes": ["It's given no Fermi level with the dopant, since in such layered cells the sampled k-points often disagree with the cell's own k-mesh. Its mass rests on the same points, and so is uncertain."]}, "TASK, a meta-GGA made for band gaps": {"k_mesh": "5×5×5, through Γ", "spin": "It was started with a moment, and lost it.", "outcome": "Each dopant gives 1 free electron to the host's conduction band, or 7.7×10²⁰ cm⁻³.", "undoped_gap_eV": 1.225, "gap_change_eV": -0.011, "conduction_edge": {"shift_eV": -0.048, "weight_kept_percent": 96, "on_the_dopant_percent": 8.0, "split_between": [{"shift_eV": -0.078, "weight_percent": 52}, {"shift_eV": -0.013, "weight_percent": 44}]}, "valence_edge": {"shift_eV": -0.037, "weight_kept_percent": 99, "on_the_dopant_percent": 2.4}, "next_valleys": [{"band": "conduction", "at": "K", "from_the_edge_when_undoped_eV": -0.072, "change_eV": -0.008}], "free_electrons": {"with_the_dopant": {"optical_mass_in_electron_masses": 0.722, "unscreened_plasma_energy_eV": 1.21}, "undoped_in_a_uniform_background": {"gap_change_eV": -0.008, "fermi_level_above_the_conduction_edge_eV": 0.035, "optical_mass_in_electron_masses": 0.744, "unscreened_plasma_energy_eV": 1.19}, "undoped_with_rigid_bands": {"fermi_level_above_the_conduction_edge_eV": 0.035, "optical_mass_in_electron_masses": 0.748, "optical_mass_by_axis": {"across c": 0.527, "along c": 4.67}, "unscreened_plasma_energy_eV": 1.19, "states_at_the_fermi_level_per_eV_cm3": 1.1e+22}}, "band_at_the_fermi_surface": {"slope_over_the_undoped_band's": 1.04, "at_each_pair_of_k_points": [1.07, 1.01], "with_only_the_seven_nearest_put_down_to_the_array": 1.01, "with_the_array's_own_slowing": 0.92, "weight_kept_percent": 83, "on_the_dopant_percent": 3.0, "mostly_in_its_shell": "d", "on_the_replaced_atom_when_undoped_percent": 2.9}, "dopant's_own_levels": [{"shell": "d", "lies": "in the conduction band", "mean_eV": 1.4, "range_eV": [1.26, 1.51], "filled_percent": 2, "on_the_dopant_percent": 28}], "energies_looked_at_eV": [-1.2, 2.2], "notes": ["It's given no Fermi level with the dopant, since in such layered cells the sampled k-points often disagree with the cell's own k-mesh. Its mass rests on the same points, and so is uncertain.", "In this method the undoped conduction band has another state 0.07 eV further into the gap than the edge that is followed, and so a narrower gap than is given."]}, "LAK, a meta-GGA made for gaps and bonding": {"k_mesh": "5×5×5, through Γ", "spin": "It was started with a moment, and lost it.", "outcome": "Each dopant gives 1 free electron to the host's conduction band, or 7.7×10²⁰ cm⁻³.", "undoped_gap_eV": 1.08, "gap_change_eV": -0.005, "conduction_edge": {"shift_eV": -0.043, "weight_kept_percent": 95, "on_the_dopant_percent": 7.1}, "valence_edge": {"shift_eV": -0.038, "weight_kept_percent": 99, "on_the_dopant_percent": 2.3}, "next_valleys": [{"band": "conduction", "at": "K", "from_the_edge_when_undoped_eV": 0.039, "change_eV": -0.014}], "free_electrons": {"with_the_dopant": {"optical_mass_in_electron_masses": 0.721, "unscreened_plasma_energy_eV": 1.21}, "undoped_in_a_uniform_background": {"gap_change_eV": -0.002, "fermi_level_above_the_conduction_edge_eV": 0.092, "optical_mass_in_electron_masses": 0.727, "unscreened_plasma_energy_eV": 1.21}, "undoped_with_rigid_bands": {"fermi_level_above_the_conduction_edge_eV": 0.092, "optical_mass_in_electron_masses": 0.728, "optical_mass_by_axis": {"across c": 0.62, "along c": 1.12}, "unscreened_plasma_energy_eV": 1.21, "states_at_the_fermi_level_per_eV_cm3": 1.4e+22}}, "band_at_the_fermi_surface": {"slope_over_the_undoped_band's": 1.01, "at_each_pair_of_k_points": [1.01, 1.01], "with_only_the_seven_nearest_put_down_to_the_array": 1.01, "with_the_array's_own_slowing": 0.99, "weight_kept_percent": 90, "on_the_dopant_percent": 3.0, "mostly_in_its_shell": "d", "on_the_replaced_atom_when_undoped_percent": 2.9}, "dopant's_own_levels": [{"shell": "d", "lies": "in the conduction band", "mean_eV": 1.35, "range_eV": [1.22, 1.47], "filled_percent": 0, "on_the_dopant_percent": 28}], "energies_looked_at_eV": [-1.2, 2.1], "notes": ["It's given no Fermi level with the dopant, since in such layered cells the sampled k-points often disagree with the cell's own k-mesh. Its mass rests on the same points, and so is uncertain."]}}, "run_times": ["PBEsol relaxation of a doped cell in VASP, 6 runs (72 atoms): 590 to 1,371 s each on 16 vCPUs (AMD EPYC, Intel Xeon).", "r²SCAN+rVV10 relaxation of a doped cell in VASP, 4 runs (72 atoms): 771 to 3,316 s each on 32 vCPUs (AMD EPYC, Intel Xeon).", "r²SCAN bands of the doped cell in VASP, 2 runs (72 atoms): 1,197 to 2,117 s each on 32 vCPUs (AMD EPYC, Intel Xeon).", "r²SCAN+rVV10 stress of the doped cell in VASP (72 atoms): 6,398 s on 32 vCPUs (Intel Xeon).", "r²SCAN+rVV10 stress of the undoped cell in VASP (72 atoms): 1,546 s on 32 vCPUs (AMD EPYC).", "r²SCAN bands of the undoped cell in VASP (72 atoms): 1,108 s on 32 vCPUs (AMD EPYC).", "r²SCAN bands of the undoped cell with carriers in a uniform background in VASP (72 atoms): 1,261 s on 32 vCPUs (AMD EPYC).", "TASK bands of the doped cell in VASP (72 atoms): 3,422 s on 32 vCPUs (AMD EPYC).", "TASK bands of the undoped cell in VASP (72 atoms): 927 s on 32 vCPUs (Intel Xeon).", "TASK bands of the undoped cell with carriers in a uniform background in VASP (72 atoms): 978 s on 32 vCPUs (AMD EPYC).", "LAK bands of the doped cell in VASP (72 atoms): 1,649 s on 32 vCPUs (Intel Xeon).", "LAK bands of the undoped cell in VASP (72 atoms): 1,018 s on 32 vCPUs (AMD EPYC).", "LAK bands of the undoped cell with carriers in a uniform background in VASP (72 atoms): 838 s on 32 vCPUs (Intel Xeon).", "HSE06 bands of the doped cell in VASP (72 atoms): 4,418 s on 32 vCPUs (Intel Xeon).", "HSE06 bands of the undoped cell in VASP (72 atoms): 7,303 s on 32 vCPUs (AMD EPYC).", "HSE06 bands of the undoped cell with carriers in a uniform background in VASP (72 atoms): 5,652 s on 32 vCPUs (AMD EPYC)."]}